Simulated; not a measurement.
{"formula": "TaRu", "space_group": "Pmma", "property": "optical response and colour of a metal", "method": {"name": "r²SCAN", "program": "dft", "known_error": "In our tests on 21 metals, its reflectance near 633 nm missed the measured one by 4 percentage points in the median, but by 19 to 28 in copper, TiN and AuAl₂, and in an earlier test by 38 in VN."}, "notes": ["The spectrum is that of independent particles, without local fields or spin–orbit coupling. The free electrons' damping isn't calculated, but taken as 0.1 eV. The transitions between bands are smeared by 0.1 eV, and their lifetimes, which would smooth peaks and dips, are left out.", "A reflectance is a flat surface's at normal incidence, and the colour is that of its mirror reflection in daylight. They and ε are means over polarisations. The film is free-standing and has that mean ε, and the sunlight is AM1.5G. The sphere is far smaller than the wavelength, and a value for a range is a mean over photon energy. The dip is the lowest clear local minimum from 390 to 750 nm, and its place is only rough.", "The lowest plasmon is taken as the first energy at which ε₁ rises through zero with an ε₂ under 2, or under 5 if that zero is sharp. The strongest peak of energy loss can lie far higher. Over 8 eV ε₁ often grazes zero, so the plasmon can be many eV wide, and another zero could have counted. Its energy hasn't been tested against measurement."], "caution": "The crystal's structure or ground state is in some doubt; see the notes after the results.", "values": {"unscreened_plasma_energy_of_free_electrons_eV": 4.13, "least_unscreened_plasma_energy_over_polarisations_eV": 2.35, "polarisation_of_plasmon_and_onset": "along b", "lowest_plasmon_eV": 15.82, "interband_onset_eV": null, "reflectance_percent": {"450 nm": 55, "550 nm": 53, "633 nm": 56, "650 nm": 57}, "permittivity_at_633_nm": {"ε1": 8.4, "ε2": 29}, "dip_in_reflectance": {"wavelength_nm": 540, "reflectance_percent": 53}, "interband_ε2": {"0.5 eV": 48, "0.75 eV": 41, "1 eV": 31, "1.25 eV": 38, "1.5 eV": 33, "2 eV": 28, "3 eV": 27, "5 eV": 15}, "colour_CIELAB": {"L*": 79, "a*": 2, "b*": -1, "C*": 2}, "sunlight_absorbed_by_an_opaque_piece_percent": 42, "daylight_through_a_10_nm_film_percent": 16, "width_of_hyperbolic_range_eV": 0.0, "absorption_of_a_small_sphere_in_water_um2_per_um3": {"400 to 700 nm": 8.1, "700 to 1350 nm": 3.5}, "mean_interband_ε2_from_800_to_2500_nm": 38}, "structure": {"cell": {"a": 13.654, "b": 3.049, "c": 4.534}, "sites": [["Ta", "2e", 0.25, 0, 0.1858], ["Ta", "4i", 0.0773, 0, 0.6985], ["Ru", "2f", 0.25, 0.5, 0.682], ["Ru", "4j", 0.0933, 0.5, 0.1876]], "relaxed_in": "r²SCAN", "starting_structure": "a calculated one from the Open Quantum Materials Database"}, "ground_state": {"method": "r²SCAN", "program": "dft", "energy_above_hull_meV_per_atom": 27, "magnetic_order": "none"}, "notes_on_the_results": {"notes": ["The free electrons' plasma energy is 4.13 eV (2.3 along a, 4.8 along b and 4.7 along c). The plasmon is given for light polarised along b, where the crystal conducts best. That polarisation's ε₁ first rises through zero at 0.92 eV, but with an ε₂ of 30 that is too damped to count as a plasmon. The lowest zero that is sharp, or has little loss, is the plasmon at 15.82 eV.", "Up to 8 eV, the mean ε₂ of the transitions between bands has a local peak of 50 at 0.6 eV. For light polarised along b, the ε₂ of the transitions between bands is already over 1 at 0.3 eV, the lowest energy that is looked at, so no onset is given. A clear window, in which it stays under 1 just above the plasmon, is looked for only where the plasmon lies under 5 eV.", "The absorption of a small sphere of it in water has no strong, clear peak between 0.5 and 5 eV, but rises to 35 μm² per μm³ by 5 eV. The sphere's plasmon needs ε₁ near −3.5 and a small ε₂.", "From 0.3 eV, the lowest energy that is looked at, to 0.91 eV, ε₁ is negative for one polarisation and positive for another, and that is the widest of several such stretches. But to count as hyperbolic it has to be larger in size than ε₂ in both, and no such range is 0.05 eV wide. Within that stretch it comes nearest at 0.41 eV, where ε is 49 + 67i along a, −80 + 65i along b and −68 + 65i along c.", "The remaining notes are on the crystal's structure and ground state.", "The crystal lies 27 meV per atom above another structure of this formula, one from our own calculations in space group P2/m."]}, "run_times": {"this_property": ["r²SCAN single point with independent-particle optics (12 atoms, 336 k-points, 168-point k-mesh for the optics, 208 bands, k·p interpolation between the k-points): 5.0 min on 4 vCPUs (Intel Xeon)."]}}